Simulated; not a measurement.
{"formula": "Sc5RhPt4", "space_group": "P4/mmm", "property": "electric field gradients and quadrupole couplings", "method": {"name": "r²SCAN", "program": "dft", "known_error": "These runs use's own PAW data, which differ from the ground state's."}, "notes": ["The gradients are for atoms at rest. Vzz is the tensor's principal value of largest size. A coupling is the size of eQVzz/h, for the isotope's tabulated quadrupole moment Q (Stone, IAEA, INDC(NDS)-0833, 2021). A site's number counts its element's sites in the structure's order.", "Spin–orbit coupling is left out, which can move the gradients at and beside Pt. In our tests it moved some heavy elements' by next to nothing, and Bi's in Bi₂Se₃ by over half."], "caution": "Some of these results are doubtful; see the notes after them.", "values": {"sites": {"Sc1": {"Vzz_1e21_V_per_m2": -0.31, "asymmetry": 0.0, "isotope": "45Sc", "quadrupole_coupling_size_MHz": 1.66, "highest_NQR_line_MHz": 0.356}, "Sc2": {"Vzz_1e21_V_per_m2": -0.02}, "Sc3": {"Vzz_1e21_V_per_m2": -0.05, "asymmetry": 0.0, "isotope": "45Sc", "quadrupole_coupling_size_MHz": 0.26, "highest_NQR_line_MHz": 0.056}, "Rh": {"Vzz_1e21_V_per_m2": -0.66, "asymmetry": 0.0}, "Pt1": {"Vzz_1e21_V_per_m2": 1.2, "asymmetry": 0.0, "Vzz_axis": "along c"}, "Pt2": {"Vzz_1e21_V_per_m2": -2.56, "asymmetry": 0.0, "Vzz_axis": "along c"}}}, "structure": {"cell": {"a": 3.265, "c": 16.403}, "sites": [["Sc", "1a", 0, 0, 0], ["Sc", "2g", 0, 0, 0.2023], ["Sc", "2g", 0, 0, 0.4027], ["Rh", "1d", 0.5, 0.5, 0.5], ["Pt", "2h", 0.5, 0.5, 0.1018], ["Pt", "2h", 0.5, 0.5, 0.3031]], "relaxed_in": "r²SCAN", "starting_structure": "a calculated one from the Alexandria database"}, "ground_state": {"method": "r²SCAN", "program": "dft", "energy_above_hull_meV_per_atom": 16, "magnetic_order": "none"}, "notes_on_the_results": {"notes": ["At Pt1, a coarser mesh of k-points changes the gradient by 8%.", "By Löwdin's projections in the DFT code, Pt1's d orbitals hold 9.05 electrons, and dxy + dx²−y² − (dxz + dyz)/2 − dz² is −0.01, with z along the axis of Vzz; Pt2's d orbitals hold 9.04 electrons, and dxy + dx²−y² − (dxz + dyz)/2 − dz² is +0.01, with z along the axis of Vzz. These counts move charge from anions to cations, so they compare only between sites with like neighbours, and to about 0.03 electron. A positive imbalance makes Vzz more positive, but uneven p orbitals, which aren't counted, often outweigh it.", "The gradient at Pt1 and Pt2 is what is left of large parts that cancel.", "At Sc1, Sc2, Sc3 and Rh, a coarser mesh of k-points may change the gradient by up to a quarter, or by 0.04 × 10²¹ V/m² where it is small.", "We haven't compared a gradient at Pt1 and Pt2 with measurement, so the known error doesn't cover it.", "At Sc2 the asymmetry comes out as 0.00, and 45Sc's coupling and highest NQR line as 0.081 and 0.017 MHz. Only Vzz is given as a value, and it shows only that the gradient is near zero, since in a metal so small a one may be mostly the k-mesh's noise."]}, "run_times": {"this_property": ["r²SCAN single point with electric field gradients (10 atoms, 2,352 k-points): 59 s on 4 vCPUs (Intel Xeon).", "r²SCAN single point with electric field gradients on a coarser k-mesh as a check (10 atoms, 1,176 k-points): 39 s on 4 vCPUs (Intel Xeon).", "r²SCAN single point (10 atoms, 484 k-points): 27 s on 4 vCPUs (AMD EPYC).", "Together these used 8.3 vCPU-minutes."]}}